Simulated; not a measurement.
{"material": "amorphous La₀.₆Si₀.₄O₁.₇ on 4H-SiC", "family": "amorphous insulators on GaN and silicon carbide", "design": {"channel": "4H-SiC", "host": "La", "guest": "Si", "share": 0.4, "nitrogen": 0}, "what": "band alignment of amorphous La₀.₆Si₀.₄O₁.₇ on 4H-SiC(0001)", "method": "The line-up is the mean of 10 stacks in r²SCAN, and the insulator's edges are the median of 6 vibrating cells in dielectric-dependent PBE0. All were quenched with the learned potential PET-MAD. The channel's edges are HSE06's, with spin–orbit coupling. The code is our DFT code, but for the channel's lattice and spin–orbit shift and the permittivity, which are VASP's. The interfaces are abrupt, with no interlayer. A stack has a gap if r²SCAN gives it over 0.3 eV at its one k-point. The others are averaged in, and the barriers are unsound if they are the majority. The optical permittivity is from r²SCAN in VASP.", "check_against_measurements": {"summary": "Barriers for holes were compared with 18 photoemission values from three groups, mostly of simple oxides on GaN. A change of insulator within one group's values was 0.63 eV off, against 1.03 eV for predicting no change, but among the metal oxides alone it was hardly better than predicting no change. Barriers for electrons failed the same check (1.6 eV off, no better than no change), and oxynitrides, the interface's own dipole and the other properties are unchecked.", "properties": {"barrier for holes": {"bar": "missed, with an error in a change of 0.63 eV, where 0.5 was allowed and predicting no change gives 1.03", "least_change_taken_as_resolved": "0.65 eV"}}, "failed": {"barrier for electrons": "an error in a change of 1.63 eV, against a bar of 0.50 and 1.60 for predicting no change"}}, "known_limit": "Against 12 measured cases on GaN and SiC, ten of this method's conduction edges were within about 0.8 eV, as often high as low. MgO's was about 3 eV too low, and that of an oxide of Al and Ti 1.5 eV too high. So a change in the barrier for electrons between insulators was no better than predicting none.", "caveats": ["By our own rule, a cell is partly crystallised if its cations' strongest Bragg peak is over half a perfect crystal's. Glassy ones have 0.15 to 0.4 of it, and some lie between.", "The hybrid's gaps of these glasses can miss those of real films by about 2 eV either way. Silica's is 9.9 eV against a measured 8.9 (Afanas'ev and Stesmans, 2000), and MgO's barriers on GaN are 2.3 eV for holes and 0.1 for electrons, against a measured 1.2 and 2.8 (Supardan and colleagues, 2019)."], "percent_of_stacks_with_a_gap": 100.0, "channel_gap_ev": 3.137, "values": {"electron_barrier_ev": 1.641, "hole_barrier_ev": 1.732, "insulator_gap_ev": 6.51, "density_g_cm3": 4.93, "optical_permittivity": 3.391}, "standard_errors_of_sampling": {"electron_barrier_ev": 0.103, "hole_barrier_ev": 0.093, "insulator_gap_ev": 0.08, "density_g_cm3": 0.018, "optical_permittivity": 0.02}, "partly_crystallised_but_counted_with_the_rest": {"stacks": "0 of 10", "cells_of_the_glass": "0 of 6"}, "definitions": "The barrier for holes is the channel's valence edge less the insulator's, and that for electrons is the insulator's conduction edge less the channel's. By our own rule, the glass's valence edge passes over one filled level for every 20 anions, which in oxides usually puts it 0.2 to 0.7 eV under the highest, and with nitrogen can put it further. Its conduction edge passes over up to as many empty levels that are spread over fewer than ten atoms.", "run_times": ["r²SCAN and HSE06 on the channel's crystal in our DFT code (8 atoms): 8 s on 16 vCPUs (Intel Xeon).", "melt, quench and vibrations of the glass with PET-MAD, 6 runs (100 atoms): 1,531 to 2,599 s each on 4 vCPUs (AMD EPYC).", "r²SCAN relaxation of the glass in our DFT code, 6 runs (100 atoms): 172 to 604 s each on 16 vCPUs (AMD EPYC, Intel Xeon).", "levels of the glass in our DFT code, once with HSE06 and twice with dielectric-dependent PBE0, 6 runs (100 atoms): 292 to 605 s each on 16 vCPUs (AMD EPYC, Intel Xeon).", "melt and quench of the insulator on the channel with PET-MAD, 10 runs (269 atoms): 635 to 2,319 s each on 16 vCPUs (AMD EPYC, Intel Xeon).", "r²SCAN relaxation of the stack in our DFT code, 10 runs (365 atoms): 213 to 415 s each on 16 vCPUs (AMD EPYC, Intel Xeon)."]}